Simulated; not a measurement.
{"formula": "CaSbO2I", "space_group": "P2_1/m", "property": "effective masses", "method": {"name": "r²SCAN without spin–orbit coupling or phonons, as the bare bands' conductivity masses, averaged over each edge's carriers at 300 K", "program": "The DFT code and BoltzTraP2 26.3.1", "known_error": "In our tests against HSE06 with spin–orbit coupling, r²SCAN's mean masses were 8% off for the electrons of 12 semiconductors and 13% off for the holes of nine, which were mostly too light."}, "notes": ["A carrier's mass is the harmonic mean over directions.", "The distance to the next band is the least at one k-point, among the states within 0.1 eV of the edge.", "Spin–orbit coupling on its heavy atoms can change the masses markedly.", "Coordinates of k are in the reciprocal axes of the conventional cell.", "The remaining notes are on the crystal's structure and ground state.", "The gap in r²SCAN is typically 20 to 30% too narrow, by our tests.", "With spin–orbit coupling a gap in r²SCAN is usually too narrow, so it needn't be nearer the real one than the gap without."], "caution": "The crystal's structure or ground state is in some doubt; see the notes after the results.", "values": {"electron_mass_mₑ": 0.87, "electron_masses_by_direction_mₑ": {"along b": 0.58, "at 13° from [10−1]": 0.67, "at 10° from [101]": 4.4}, "electron_density_of_states_mass_mₑ": 2.7, "effective_density_of_conduction_states_at_300_K_per_cm3": 1.1e+20, "conduction_bottom_at": "near k = (0.1, 0.36, 0.18)", "distance_to_the_next_conduction_band_eV": 0.4, "hole_mass_mₑ": 0.97, "hole_masses_by_direction_mₑ": {"along [10−1]": 0.63, "along b": 0.99, "along [101]": 2.0}, "hole_density_of_states_mass_mₑ": 1.6, "effective_density_of_valence_states_at_300_K_per_cm3": 5.1e+19, "valence_top_at": "near k = (0.33, 0, 0.33)", "distance_to_the_next_valence_band_eV": 0.42}, "structure": {"cell": {"a": 7.303, "b": 4.116, "c": 7.626, "beta": 104.12}, "sites": [["Ca", "2e", 0.1588, 0.25, 0.4207], ["Sb", "2e", 0.1417, 0.25, 0.9054], ["O", "2e", 0.9728, 0.25, 0.0915], ["O", "2e", 0.9869, 0.25, 0.6527], ["I", "2e", 0.5607, 0.25, 0.2955]], "relaxed_in": "r²SCAN", "starting_structure": "a calculated one from the Alexandria database"}, "ground_state": {"method": "r²SCAN", "program": "dft", "energy_above_hull_meV_per_atom": 14, "magnetic_order": "none"}, "notes_on_the_results": {"notes": ["The remaining notes are on the crystal's structure and ground state.", "The crystal lies 14 meV per atom above another structure of this formula, one from OQMD in space group Cmcm."]}, "run_times": {"this_property": ["r²SCAN single point with band energies, 2 runs (10 atoms, 48 k-points): 21 s (bands at 2 k-points) and 53 s (bands at 75 k-points) on 4 vCPUs (Intel Xeon).", "r²SCAN single point with band energies, 4 runs (10 atoms, 48 k-points): from 15 s (bands at 276 k-points) to 32 s (bands at 265 k-points) on 16 vCPUs (Intel Xeon), summing to 80 s.", "BoltzTraP2, band interpolation and Boltzmann transport (10 atoms, 4 bands, 576 irreducible k-points): 7 s on 4 vCPUs (AMD EPYC).", "Together these used 27 vCPU-minutes."]}}